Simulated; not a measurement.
{"formula": "AgNbMoO6", "space_group": "P-31c", "property": "elastic stiffness", "method": {"name": "r²SCAN, from the stresses under strains of about 1% with the atoms relaxed, at 0 K", "program": "dft", "known_error": "In our tests of r²SCAN on semiconductors and insulators without moments, the bulk modulus was typically 6% from the measured one (167 crystals), and the shear modulus 4%, mostly too high (57)."}, "notes": ["The constants are the independent ones, in Voigt's notation, with x along a and y in the plane of a and b.", "The first three moduli are a polycrystal's, as Hill's means of Reuss's and Voigt's bounds, and they give the sound speeds and the Debye temperature. The hydrostatic bulk modulus is a single crystal's, in the limit of zero pressure. The minimum conductivity is Cahill's estimate of what vibrations alone would carry in the same solid fully disordered, at high temperature, and isn't the crystal's.", "An elastically stable crystal can still have unstable vibrations.", "The remaining notes are on the crystal's structure and ground state.", "r²SCAN puts Cu's and Ag's filled d levels too high, so such a compound's gap is typically 0.8 to 1.5 eV too narrow, and can close."], "caution": "Some of these results are doubtful; see the notes after them.", "structure": {"cell": {"a": 5.216, "c": 9.868}, "sites": [["Ag", "2b", 0, 0, 0], ["Nb", "2c", "1/3", "2/3", 0.25], ["Mo", "2d", "2/3", "1/3", 0.25], ["O", "12i", 0.0093, 0.3834, 0.6412]], "relaxed_in": "r²SCAN", "starting_structure": "a calculated one from the Alexandria database"}, "values": {"bulk_modulus_GPa": 84.7, "shear_modulus_GPa": 27.3, "young_modulus_GPa": 74.0, "poisson_ratio": 0.35, "elastically_stable": true, "elastic_constants_GPa": {"C11": 216, "C12": 148, "C13": 37.5, "C33": 70.2, "C44": 15.5, "C15": 2.2}, "density_g_per_cm3": 5.61, "hydrostatic_bulk_modulus_GPa": 64.1, "bulk_modulus_bounds_GPa": [64.1, 105], "shear_modulus_bounds_GPa": [23.0, 31.7], "universal_anisotropy_index": 2.5, "bulk_over_shear_modulus": 3.1, "young_moduli_along_x_y_z_GPa": [112, 112, 62.5], "linear_compressibilities_along_x_y_z_per_TPa": [1.44, 1.44, 12.7], "longitudinal_sound_speed_km_per_s": 4.65, "transverse_sound_speed_km_per_s": 2.21, "mean_sound_speed_km_per_s": 2.48, "debye_temperature_K": 315, "minimum_lattice_thermal_conductivity_W_per_m_K": 0.92}, "ground_state": {"method": "r²SCAN", "program": "dft", "energy_above_hull_meV_per_atom": 87, "magnetic_order": "none"}, "notes_on_the_results": {"notes": ["The crystal is so anisotropic that its polycrystal's moduli are only a rough guide."]}, "run_times": {"this_property": ["r²SCAN relaxation in a fixed cell for the elastic constants, 5 runs (18 atoms, 108 k-points): from 6 s (1 step) to 20 s (8 steps) on 16 vCPUs (AMD EPYC), summing to 76 s."]}}